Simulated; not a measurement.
{"formula": "Tb3Rh3Ga8", "space_group": "Immm", "property": "Bader charges", "method": {"name": "r²SCAN, with Bader's analysis of the density", "program": "our DFT code", "known_error": "In our tests on ten compounds of lanthanides with 4f in the core, our DFT code's charge on the lanthanide was 0.03 to 0.08 e higher than VASP's, and no other element's differed by more."}, "notes": ["Sites are numbered by element in the order of the structure's list, and are given only where an element's atoms differ by 0.05 e or more.", "A Bader charge is not an oxidation state: in a salt it's usually smaller, and in an alloy it also counts how the atoms share the space.", "Our own script averages the atoms' charges, and gives any maximum of the density on a bond between two like atoms of a non-metal or metalloid to those atoms.", "Electrons between the atoms, as in an electride, count as an atom's unless the density has a maximum there.", "The remaining notes are on the crystal's structure and ground state.", "Tb is calculated as trivalent, with its 4f electrons held in the core, so their moment and levels are left out. Its PAW file is pslibrary's, regenerated with an added f projector that was set by agreement with VASP."], "values": {"mean_charges_e": {"Tb": 1.56, "Rh": -0.95, "Ga": -0.23}, "charges_of_unlike_sites_e": {"Rh1": -0.84, "Rh2": -1.0, "Ga1": -0.08, "Ga2": -0.38}, "mean_basin_volumes_Å3": {"Tb": 17.0, "Rh": 19.3, "Ga": 17.6}}, "structure": {"cell": {"a": 4.172, "b": 9.742, "c": 12.286}, "sites": [["Tb", "2a", 0, 0, 0], ["Tb", "4i", 0, 0, 0.3294], ["Rh", "2d", 0.5, 0, 0.5], ["Rh", "4h", 0, 0.2217, 0.5], ["Ga", "8l", 0, 0.2824, 0.1221], ["Ga", "8l", 0, 0.3691, 0.3301]], "relaxed_in": "r²SCAN", "starting_structure": "a calculated one from the Materials Project"}, "ground_state": {"method": "r²SCAN", "program": "our DFT code", "energy_above_hull_meV_per_atom": 40, "magnetic_order_without_4f_moments": "none"}, "run_times": {"this_property": ["Our DFT code, r²SCAN single point with Bader charges (14 atoms, 375 k-points): 27 s on 16 vCPUs (AMD EPYC)."]}}